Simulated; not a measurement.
{"formula": "AcFePuO6", "space_group": "P312", "property": "Bader charges", "method": {"name": "r²SCAN+U (U = 2.5 eV on Fe and 1 eV on Pu), with Bader's analysis of the density", "program": "our DFT code", "known_error": "In our tests on over 100 crystals, our DFT code's and VASP's mean charges of an element differed by 0.01 e in the median, and by about 0.3 e at most, in perchlorates, where our DFT code's match a calculation with all the electrons."}, "notes": ["A Bader charge is not an oxidation state: in a salt it's usually smaller, and in an alloy it also counts how the atoms share the space.", "Our own script averages the atoms' charges, and gives any maximum of the density on a bond between two like atoms of a non-metal or metalloid to those atoms.", "The values leave out spin–orbit coupling.", "The remaining notes are on the crystal's structure and ground state.", "In our tests on oxides, the gap in r²SCAN with a U missed measured ones by 0.5 eV on average, and was about as often too wide as too narrow.", "With spin–orbit coupling a gap in r²SCAN+U is usually too narrow, so it needn't be nearer the real one than the gap without.", "r²SCAN+U can choose the wrong magnetic order, or give one to a crystal that really has none."], "caution": "The crystal's structure or ground state is in some doubt; see the notes after the results.", "values": {"mean_charges_e": {"Fe": 1.92, "Ac": 2.41, "Pu": 2.66, "O": -1.17}, "mean_basin_volumes_Å3": {"Fe": 7.7, "Ac": 22.9, "Pu": 13.8, "O": 15.3}}, "structure": {"cell": {"a": 5.39, "c": 5.408}, "sites": [["Fe", "1a", 0, 0, 0], ["Ac", "1d", "1/3", "2/3", 0.5], ["Pu", "1e", "2/3", "1/3", 0], ["O", "6l", 0.3294, 0.0341, 0.7907]], "relaxed_in": "r²SCAN+U (U = 2.5 eV on Fe and 1 eV on Pu)", "starting_structure": "a calculated one from the Alexandria database"}, "ground_state": {"method": "r²SCAN+U", "program": "our DFT code", "energy_above_hull_meV_per_atom": 104, "magnetic_order": "ferromagnetic", "kind_of_order_is_decided_in_this_method": false}, "notes_on_the_results": {"notes": ["The remaining notes are on the crystal's structure and ground state.", "The ground state's moments on plutonium are the spins alone, without the orbital moments that spin–orbit coupling brings. The real moments on plutonium, and their order, may be quite different, or they may vanish.", "The magnetic order is undecided, since the lowest states are too close to rank with confidence.", "The gap depends on the order: in r²SCAN+U and on the same k-points, another state, with opposed spins and no net moment, has a gap that is 0.13 eV wider."]}, "run_times": {"this_property": ["Our DFT code, r²SCAN+U single point with Bader charges (9 atoms, 392 k-points, spin-polarised): 2.7 min on 4 vCPUs (Intel Xeon)."]}}